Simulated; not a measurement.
{"formula": "UH2Te", "space_group": "Pmmn", "property": "refractive index and optical absorption", "method": {"name": "r²SCAN by independent particles, moved to HSE06's gap, without excitons, local fields, phonons or spin–orbit coupling", "program": "dft", "known_error": "We have no test on magnets, and in our tests on 54 other crystals with direct gaps over 1.2 eV, it missed the refractive index measured below the gap by 3% on average."}, "notes": ["Spin–orbit coupling, which is left out, splits a partly filled f shell, and may change the gap and this spectrum markedly.", "The onsets share the error of HSE06's gap. We have no test on such magnets, and in our tests on four magnetic dioxides of actinides HSE06 missed the measured gap by 0.3 eV on average.", "The remaining notes are on the crystal's structure and ground state.", "A partly filled 5f shell has several states in r²SCAN, and a calculation can end in one that is up to 0.1 eV per atom above the lowest, with another gap and another ranking of the magnetic orders.", "The ground state's moments on uranium are the spins alone, without the orbital moments that spin–orbit coupling brings. The real moments on uranium, and their order, may be quite different, or they may vanish.", "r²SCAN puts the filled 5f levels of uranium too high and the empty ones too low, so the real gap may be much wider than r²SCAN's.", "r²SCAN can choose the wrong magnetic order, or give one to a crystal that really has none."], "caution": "Some of these results are doubtful; see the notes after them.", "structure": {"origin_choice": 2, "cell": {"a": 3.858, "b": 6.008, "c": 5.294}, "sites": [["U", "2a", 0.25, 0.25, 0.1256], ["H", "4e", 0.25, 0.5556, 0.894], ["Te", "2b", 0.25, 0.75, 0.3788]], "relaxed_in": "r²SCAN", "starting_structure": "a guess, made by putting other elements into another crystal's structure, and relaxing or resizing it with learned potentials"}, "values": {"refractive_index_at_long_wavelengths": 3.66, "electronic_permittivity": 13.4, "refractive_index_at_589_nm": 3.69, "refractive_index_at_589_nm_by_polarisation": {"along a": 3.71, "along b": 3.51, "along c": 3.86}, "birefringence_at_long_wavelengths": 0.397, "birefringence_at_589_nm": 0.437, "abbe_number": null, "onset_of_direct_absorption_at_1_per_μm_eV": 1.22, "onset_above_band_gap_eV": 0.15, "onset_of_direct_absorption_at_10_per_μm_eV": 1.43, "direct_absorption_at_589_nm_per_μm": 16, "efficiency_of_an_ideal_solar_cell_0.5_μm_thick_by_direct_absorption_percent": 28.4}, "ground_state": {"method": "r²SCAN", "program": "dft", "energy_above_hull_meV_per_atom": 21, "magnetic_order": "antiferromagnetic"}, "notes_on_the_results": {"notes": ["Every transition is moved up by 0.69 eV, which makes the least direct gap 1.09 eV, as in HSE06. That is also its band gap, to within 0.02 eV.", "The transition across r²SCAN's least direct gap is forbidden or nearly so: its Kane energy 2|p|²/m is under 0.01 eV. The first transition at that point whose mean Kane energy is 1 eV or more lies 1.86 eV higher.", "The polarisations' onsets lie close together: their spread, from where one reaches 1 per μm to where all do, is 0.08 eV.", "Up to 8 eV, the mean ε₂, smoothed by 0.1 eV, has peaks of 8.0 at 1.6 eV and 13 at 5.1 eV.", "Light of 589 nm lies above the direct gap, so the index there is the real part of a complex one, which we haven't tested and which can change fast with the wavelength. The mean index rises by 0.1693 from 656 to 486 nm, for an Abbe number of 15.9, which doesn't count, since the crystal absorbs at or near those wavelengths.", "Sunlight (AM1.5G) offers 44.9 mA/cm² above the band gap of 1.07 eV, of which a film 500 nm thick on a mirror, with no reflection at its front, absorbs 39.8. With only the radiative loss of a perfect absorber with that gap, a film's efficiency would be 28.4%. That is as uncertain as the absorption near the edge.", "The shift exceeds the gap that it corrects, so the strength of the absorption near the edge is uncertain. Where that absorption is strong, the index is uncertain too, even at long wavelengths. In a magnet one shift for all transitions is crude, and those within an ion's own shell, which colour many such crystals, are missing. Its magnetic order, with its orbitals, has less symmetry than the given structure, and so adds to any difference between polarisations. Domains, or warmth, would average that part out. With uranium, spin–orbit coupling could lower the edge by anything from almost nothing to about 1.2 eV, and no value from this spectrum is corrected for that. If p, d or f levels of uranium and Te form a band edge, spin–orbit coupling mixes them, which can brighten a weak or forbidden transition, though not one that parity forbids. r²SCAN misplaces the f levels of uranium, so the transitions from or to them are unreliable.", "The order of its spins splits polarisations that the given structure makes alike, so the spread of the onsets is unsure, and the birefringence may owe something to that order.", "The remaining notes are on the crystal's structure and ground state.", "In its magnetic order, a distortion shifts atoms by up to 0.04 Å, which is averaged out in the structure that is given."]}, "run_times": {"this_property": ["HSE06 single point with band energies, 2 runs (32 atoms, 18 k-points, bands at 7 k-points, spin-polarised): 46 min to 3.3 h each on 16 vCPUs (Intel Xeon).", "PBEsol+U single point, 2 runs (32 atoms, 6 k-points, spin-polarised): 28 s to 8.1 min each on 4 vCPUs (Intel Xeon).", "PBEsol+U search for the lowest filling of the orbitals (32 atoms, 6 k-points, spin-polarised, light settings): 5.3 min on 4 vCPUs (Intel Xeon).", "r²SCAN single point with independent-particle optics, 2 runs (32 atoms, 192 k-points, spin-polarised): 13 min (1 k-point for the optics, 134 empty bands) and 2.3 h (198 empty bands, k·p interpolation between the k-points) on 16 vCPUs (Intel Xeon).", "Together these used 106 vCPU-hours."]}}